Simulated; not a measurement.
{"film": "amorphous In–Ga–Zn oxide (In:Ga:Zn = 1:3:2)", "defect": "an oxygen vacancy", "method": "Plane-wave PAW DFT in VASP 6.6.1, with the potentials In_d, Ga_d_GW, Zn, O and H, at 450 eV, in a periodic amorphous cell of about 72 metal atoms, made self-consistent at the one k-point (¼, ¼, ¼). Each run begins with a rough one in PBEsol, which in a charged cell gives a BRMIX warning, as it starts from neutral atoms. Every run is a single point at a structure that r²SCAN relaxed in our DFT code, in a cell that a learned potential had quenched. A defect's structure is a minimum from a search about one site. It needn't be the lowest there, nor its charge the stable one. The cell has one defect for about 100 O, and a uniform background cancels any charge. Its O are matched to the perfect film's by the least movement, which also names any vacant site, and a distance from the defect is from the nearest of that site and its H. r²SCAN and LAK are meta-GGAs, and HSE06 is a screened hybrid. A shift is a core electron's binding energy, as XPS sees it, less its element's mean in the perfect cell. An initial-state shift has no hole, and is that of the depth of r²SCAN's 1s level, for the metals too. A shift with the hole comes from the cost in total energy of taking an electron from one atom's O 1s, In 3d, Ga 2p or Zn 2p shell and out of the cell, while the valence electrons relax, without spin, and the atoms and the other core electrons are held. That cost less the 1s level's depth is set against its mean over eight O, or two atoms of that metal, drawn at random from the perfect cell, and the difference is added to the initial-state shift. A defect's cell is aligned with the perfect one on the levels of the half of the atoms that lie furthest from the defect. The atoms described are any hydroxyl's O, the nearest metal to any H on metal and, where electrons are trapped, the nearby metal or pair of metals whose spheres gain most s electrons in r²SCAN. Beside an H, those must also match the metals that hold the electrons in our DFT code. If that leaves no O or no metal, the most changed one is added, which is that within 4 Å whose 1s level the defect moves most, up or down. In, Ga and Zn count as bonded to O within 2.65, 2.35 and 2.5 Å, and to H within 2.45, 2.2 and 2.25, and H to O within 1.3. Sites with no such form, which can be most of them, give no value. Two sites that lead to one form count once, and a quantity is over those that have it in all its methods.", "film's_making": "The film is modelled by 8 cubic, periodic and stoichiometric cells of 168 atoms, with no surface and no hydrogen of their own. A learned potential cooled each from a melt, at 10 K/ps from 1,900 to 700 K, at no pressure. r²SCAN relaxed the cells to zero pressure, though a cube keeps a shear stress of about 1 GPa, and aged them: it put a vacancy (neutral, and +2) or a proton at each O, or a hydride beside each metal atom, relaxed, undid that and relaxed again, and kept any form that was over 0.04 eV lower with no O–O or metal–metal bond. A wider search can still find lower ones. A sputtered or ALD film isn't made so, and its structure may differ.", "known_errors": "An initial-state shift can have the wrong sign beside a defect: in our first 450 or so defects, r²SCAN's hole added 0.4 to 1.0 eV at a hydroxyl, and took 0.3 to 1.0 eV from a metal with trapped electrons, 0.2 ± 0.1 from a hydride's metal and 0.1 ± 0.2 from an O beside a vacancy. Beside a charged defect that was alone, with no free carriers, the shifts would be roughly 0.2 eV higher for each positive charge and lower for each negative one, which can be 100% of them, and that isn't added. The few drawn atoms leave the zero of the shifts with a hole unsure by about 0.04 eV, or 8% of a shift of 0.5 eV. In five defects' cells, a cutoff of 600 eV or four k-points moved r²SCAN's shifts by at most 0.01 eV, or 2% of their mean size. Between gases, such shifts were within about 5% of those of PySCF with all electrons, though each metal had only two or three gases. No larger cell was tried, and no second code has repeated a film.", "lab_check": "Against hydroxyls' measured O 1s shifts in eight crystalline hydroxides and oxyhydroxides, r²SCAN's were 14% (0.16 eV) off on average, mostly too small, which passes our bar of 25%. LAK's and HSE06's were 12% off. In amorphous InGaZnO₄, ZnGa₂O₄ and ZnAl₂O₄, seven separations of O 1s from a metal's line, less the same in that metal's own oxide, were 92% (0.23 eV) off in r²SCAN, which misses that bar, though the sources themselves scatter by 0.1 to 0.3 eV. The shifts of metal–metal bonds in GaSe and InSe had the right sign and were 33% too small, but are too few for a test. No shift at a vacancy or a hydride was checked.", "summary_of": "XPS shifts", "density_g/cm³": 5.48, "cells": 8, "the Ga 2p shift of a metal with a share of the trapped electrons at charge 0, with the hole, in eV": {"values": 35, "how_many_of_those_are_of_a_form_that": {"lies over another that a wider search found at its site": 1, "leaves a lasting rearrangement of the film": 1}, "mean": {"r²SCAN": -0.32, "LAK": -0.33, "HSE06": -0.34}, "standard_deviation": {"r²SCAN": 0.25, "LAK": 0.27, "HSE06": 0.27}, "least": {"r²SCAN": -0.77, "LAK": -0.82, "HSE06": -0.83}, "most": {"r²SCAN": 0.25, "LAK": 0.27, "HSE06": 0.28}, "mean_by_the_atom's_neighbours,_or_for_a_hydroxyl's_H_by_its_O's": {"3 O (32 values)": {"r²SCAN": -0.33, "LAK": -0.34, "HSE06": -0.35}, "4 O (3 values)": {"r²SCAN": -0.22, "LAK": -0.23, "HSE06": -0.23}}}, "the Ga 2p shift of the most changed metal within 4 Å at charge +2, with the hole, in eV": {"values": 14, "how_many_of_those_are_of_a_form_that": {"leaves a lasting rearrangement of the film": 5, "lies over another that a wider search found at its site": 2}, "mean": {"r²SCAN": 0.56, "LAK": 0.57, "HSE06": 0.61}, "standard_deviation": {"r²SCAN": 0.21, "LAK": 0.22, "HSE06": 0.23}, "least": {"r²SCAN": 0.16, "LAK": 0.18, "HSE06": 0.17}, "most": {"r²SCAN": 0.84, "LAK": 0.89, "HSE06": 0.93}}, "the In 3d shift of a metal with a share of the trapped electrons at charge 0, with the hole, in eV": {"values": 15, "how_many_of_those_are_of_a_form_that": {"lies over another that a wider search found at its site": 1, "leaves a lasting rearrangement of the film": 1}, "mean": {"r²SCAN": -0.35, "LAK": -0.34, "HSE06": -0.39}, "standard_deviation": {"r²SCAN": 0.21, "LAK": 0.22, "HSE06": 0.24}, "least": {"r²SCAN": -0.67, "LAK": -0.69, "HSE06": -0.74}, "most": {"r²SCAN": 0.07, "LAK": 0.1, "HSE06": 0.05}, "mean_by_the_atom's_neighbours,_or_for_a_hydroxyl's_H_by_its_O's": {"3 O (6 values)": {"r²SCAN": -0.35, "LAK": -0.34, "HSE06": -0.4}, "4 O (7 values)": {"r²SCAN": -0.3, "LAK": -0.3, "HSE06": -0.34}}}, "the In 3d shift of the most changed metal within 4 Å at charge +2, with the hole, in eV": {"values": 6, "how_many_of_those_are_of_a_form_that": {"lies over another that a wider search found at its site": 1, "leaves a lasting rearrangement of the film": 1}, "mean": {"r²SCAN": 0.31, "LAK": 0.33, "HSE06": 0.35}, "standard_deviation": {"r²SCAN": 0.44, "LAK": 0.45, "HSE06": 0.48}, "least": {"r²SCAN": -0.46, "LAK": -0.45, "HSE06": -0.5}, "most": {"r²SCAN": 0.81, "LAK": 0.86, "HSE06": 0.88}}, "the O 1s shift of the most changed O within 4 Å at charge +2, with the hole, in eV": {"values": 33, "how_many_of_those_are_of_a_form_that": {"leaves a lasting rearrangement of the film": 11, "lies over another that a wider search found at its site": 5}, "mean": {"r²SCAN": 0.34, "LAK": 0.36, "HSE06": 0.37}, "standard_deviation": {"r²SCAN": 0.43, "LAK": 0.44, "HSE06": 0.46}, "least": {"r²SCAN": -0.66, "LAK": -0.68, "HSE06": -0.68}, "most": {"r²SCAN": 0.96, "LAK": 0.97, "HSE06": 1.02}, "mean_by_the_atom's_neighbours,_or_for_a_hydroxyl's_H_by_its_O's": {"Ga2Zn (5 values)": {"r²SCAN": -0.02, "LAK": -0.01, "HSE06": -0.03}, "Ga3 (3 values)": {"r²SCAN": 0.44, "LAK": 0.46, "HSE06": 0.46}, "InGa2 (5 values)": {"r²SCAN": 0.46, "LAK": 0.48, "HSE06": 0.51}, "InGa2Zn (6 values)": {"r²SCAN": 0.62, "LAK": 0.64, "HSE06": 0.67}, "InGaZn (3 values)": {"r²SCAN": -0.07, "LAK": -0.05, "HSE06": -0.06}, "InGaZn2 (3 values)": {"r²SCAN": 0.59, "LAK": 0.59, "HSE06": 0.63}}}, "the O 1s shift of the most changed O within 4 Å at charge 0, with the hole, in eV": {"values": 32, "how_many_of_those_are_of_a_form_that": {"lies over another that a wider search found at its site": 1, "leaves a lasting rearrangement of the film": 2}, "mean": {"r²SCAN": 0.09, "LAK": 0.08, "HSE06": 0.08}, "standard_deviation": {"r²SCAN": 0.42, "LAK": 0.43, "HSE06": 0.44}, "least": {"r²SCAN": -0.82, "LAK": -0.86, "HSE06": -0.86}, "most": {"r²SCAN": 0.9, "LAK": 0.91, "HSE06": 0.94}, "mean_by_the_atom's_neighbours,_or_for_a_hydroxyl's_H_by_its_O's": {"Ga2Zn (10 values)": {"r²SCAN": 0.01, "LAK": 0.0, "HSE06": 0.0}, "GaZn3 (5 values)": {"r²SCAN": -0.22, "LAK": -0.24, "HSE06": -0.24}, "InGa2 (3 values)": {"r²SCAN": 0.38, "LAK": 0.39, "HSE06": 0.4}, "InGa2Zn (4 values)": {"r²SCAN": 0.45, "LAK": 0.44, "HSE06": 0.46}, "InGaZn (3 values)": {"r²SCAN": -0.26, "LAK": -0.26, "HSE06": -0.26}}}, "the Zn 2p shift of a metal with a share of the trapped electrons at charge 0, with the hole, in eV": {"values": 7, "how_many_of_those_are_of_a_form_that": {"leaves a lasting rearrangement of the film": 2}, "mean": {"r²SCAN": -0.01, "LAK": -0.08, "HSE06": -0.05}, "standard_deviation": {"r²SCAN": 0.2, "LAK": 0.23, "HSE06": 0.21}, "least": {"r²SCAN": -0.31, "LAK": -0.42, "HSE06": -0.39}, "most": {"r²SCAN": 0.26, "LAK": 0.22, "HSE06": 0.21}}, "the Zn 2p shift of the most changed metal within 4 Å at charge +2, with the hole, in eV": {"values": 13, "how_many_of_those_are_of_a_form_that": {"leaves a lasting rearrangement of the film": 5, "lies over another that a wider search found at its site": 2}, "mean": {"r²SCAN": 0.32, "LAK": 0.3, "HSE06": 0.34}, "standard_deviation": {"r²SCAN": 0.53, "LAK": 0.55, "HSE06": 0.56}, "least": {"r²SCAN": -0.57, "LAK": -0.62, "HSE06": -0.57}, "most": {"r²SCAN": 1.22, "LAK": 1.25, "HSE06": 1.27}, "mean_by_the_atom's_neighbours,_or_for_a_hydroxyl's_H_by_its_O's": {"3 O (4 values)": {"r²SCAN": 0.79, "LAK": 0.75, "HSE06": 0.83}, "4 O (7 values)": {"r²SCAN": 0.04, "LAK": 0.02, "HSE06": 0.05}}}, "the change from the perfect film in the mean initial-state shift of the O within 4 Å of the defect at charge +2, in eV": {"values": 33, "how_many_of_those_are_of_a_form_that": {"leaves a lasting rearrangement of the film": 11, "lies over another that a wider search found at its site": 5}, "mean": {"r²SCAN": 0.18}, "standard_deviation": {"r²SCAN": 0.16}, "least": {"r²SCAN": -0.13}, "most": {"r²SCAN": 0.52}}, "the change from the perfect film in the mean initial-state shift of the O within 4 Å of the defect at charge 0, in eV": {"values": 32, "how_many_of_those_are_of_a_form_that": {"lies over another that a wider search found at its site": 1, "leaves a lasting rearrangement of the film": 2}, "mean": {"r²SCAN": 0.01}, "standard_deviation": {"r²SCAN": 0.09}, "least": {"r²SCAN": -0.3}, "most": {"r²SCAN": 0.15}}, "the change from the perfect film in the number of the cell's O with an initial-state shift of over +0.8 eV at charge +2": {"values": 33, "how_many_of_those_are_of_a_form_that": {"leaves a lasting rearrangement of the film": 11, "lies over another that a wider search found at its site": 5}, "mean": {"r²SCAN": 1.36}, "standard_deviation": {"r²SCAN": 1.39}, "least": {"r²SCAN": -1.0}, "most": {"r²SCAN": 4.0}}, "the change from the perfect film in the number of the cell's O with an initial-state shift of over +0.8 eV at charge 0": {"values": 32, "how_many_of_those_are_of_a_form_that": {"lies over another that a wider search found at its site": 1, "leaves a lasting rearrangement of the film": 2}, "mean": {"r²SCAN": 0.41}, "standard_deviation": {"r²SCAN": 1.07}, "least": {"r²SCAN": -2.0}, "most": {"r²SCAN": 2.0}}}